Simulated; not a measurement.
{"formula": "YBi(BO3)2", "space_group": "R-3", "property": "Seebeck coefficient against doping and temperature", "of": {"carriers": "electrons"}, "method": {"name": "Boltzmann equation at a constant relaxation time, on r²SCAN's bands with spin–orbit coupling", "program": "The DFT code and BoltzTraP2 26.3.1", "known_error": "In our only tests with gaps over 1 eV in r²SCAN, on three oxides and TiCoSb, whose gaps reach 2.2 eV, it fell short of all 14 measured coefficients, typically by a third."}, "notes": ["BoltzTraP2 interpolated the bands from 261 k-points that symmetry leaves distinct, and misses further points near the edges by about 1 meV.", "Each mass is that of one parabolic band with as many electrons and the same conductivity or Seebeck coefficient.", "The values without an axis are for grains of all orientations side by side.", "While one sign of carrier conducts, the coefficient depends on how the relaxation time changes with energy, and not on its length. The second set of values has scattering in proportion to the density of states, which in doped crystals missed measurements by more, nearly always falling short, and sometimes had the wrong sign.", "The highest power factor is sought among the dopings of 10¹⁷ to 10²¹ per cm³ that give the coefficient the carriers' own sign, and leave the Fermi level within 0.5 eV of the gap.", "Doping only moves the Fermi level in the static crystal's bands, which is crude at 10²¹ per cm³. Phonon drag and polarons are left out, and whether the crystal can be so doped or so heated isn't calculated.", "The remaining notes are on the crystal's structure and ground state.", "With spin–orbit coupling a gap in r²SCAN is usually too narrow, so it needn't be nearer the real one than the gap without."], "values": {"net_doping_per_cm3": [1e+18, 1e+19, 1e+20, 1e+21], "seebeck_coefficient_microvolt_per_K": {"300 K": [-661, -463, -269, -104], "600 K": [-750, -551, -354, -164], "900 K": [-785, -587, -389, -191]}, "seebeck_coefficient_with_scattering_by_density_of_states_microvolt_per_K": {"300 K": [-595, -397, -205, -41], "600 K": [-687, -488, -291, -102], "900 K": [-736, -538, -340, -144]}, "seebeck_coefficient_by_axis_microvolt_per_K": {"a": {"300 K": [-660, -462, -268, -103], "600 K": [-747, -549, -351, -161], "900 K": [-783, -584, -386, -188]}, "c": {"300 K": [-663, -465, -271, -108], "600 K": [-754, -555, -358, -169], "900 K": [-790, -591, -393, -195]}}, "conductivity_over_relaxation_time_1e18_per_ohm_m_s": {"300 K": [0.014, 0.14, 1.4, 11], "600 K": [0.0088, 0.088, 0.86, 7.3], "900 K": [0.0058, 0.058, 0.57, 5.0]}, "conductivity_over_relaxation_time_by_axis_1e18_per_ohm_m_s": {"a": {"300 K": [0.014, 0.13, 1.3, 10], "600 K": [0.0084, 0.084, 0.82, 6.9], "900 K": [0.0055, 0.054, 0.54, 4.7]}, "c": {"300 K": [0.015, 0.15, 1.5, 12], "600 K": [0.0096, 0.096, 0.94, 8.1], "900 K": [0.0065, 0.065, 0.64, 5.7]}}, "fermi_level_above_the_conduction_band_bottom_eV": {"300 K": [-0.14, -0.08, -0.01, 0.08], "600 K": [-0.34, -0.22, -0.1, 0.03], "900 K": [-0.57, -0.4, -0.22, -0.03]}, "conductivity_mass_in_electron_masses": {"300 K": [2.0, 2.0, 2.1, 2.6], "600 K": [3.2, 3.2, 3.3, 3.9], "900 K": [4.9, 4.9, 4.9, 5.6]}, "seebeck_mass_in_electron_masses": {"300 K": [3.7, 3.7, 3.7, 3.8], "600 K": [3.6, 3.6, 3.6, 3.5], "900 K": [3.2, 3.2, 3.2, 3.0]}, "highest_power_factor_over_relaxation_time_1e10_W_per_m_K2_s": {"300 K": 13, "600 K": 20, "900 K": 18}, "doping_at_that_power_factor_per_cm3": {"300 K": 4e+20, "600 K": 8e+20, "900 K": 9e+20}, "seebeck_coefficient_at_that_power_factor_microvolt_per_K": {"300 K": -155, "600 K": -185, "900 K": -198}, "gap_of_these_bands_eV": 3.5}, "structure": {"cell": {"a": 5.052, "c": 16.888}, "sites": [["Y", "3a", 0, 0, 0], ["Bi", "3b", 0, 0, 0.5], ["B", "6c", 0, 0, 0.2512], ["O", "18f", 0.0155, 0.2802, 0.7485]], "relaxed_in": "r²SCAN", "starting_structure": "a calculated one, made by putting other elements into a structure from the Materials Project or the Crystallography Open Database and relaxing it with the learned potential PET-OMat"}, "ground_state": {"method": "r²SCAN", "program": "dft", "energy_above_hull_meV_per_atom": 23, "magnetic_order": "none"}, "notes_on_the_results": {"notes": ["The bands have a gap of 3.50 eV, against a gap of 4.32 eV without spin–orbit coupling.", "Within 0.3 eV of their bottom, the conduction bands have minima at the zone-boundary point k = (0.5, 0, 0.5) (3 valleys) and at the zone-boundary point k = (0, 0, 1.5) (one valley, 0.15 eV higher). Here k is in the reciprocal axes of the conventional cell. Valleys with a barrier of under 15 meV between them count as one.", "The remaining notes are on the crystal's structure and ground state.", "Without spin–orbit coupling, a wide gap in r²SCAN of an oxide of Bi is typically within about 10% of the measured edge of absorption."]}, "run_times": {"this_property": ["r²SCAN+SOC single point with band energies, 2 runs (10 atoms, 81 k-points): 7 s (bands at 56 k-points) and 23 s (bands at 245 k-points) on 16 vCPUs (AMD EPYC).", "BoltzTraP2, band interpolation and Boltzmann transport (10 atoms, 4 bands, 261 irreducible k-points): 6 s on 4 vCPUs (AMD EPYC).", "BoltzTraP2, band interpolation and search for valleys (10 atoms, 4 bands, 261 irreducible k-points): 3 s on 4 vCPUs (AMD EPYC).", "Together these used 8.6 vCPU-minutes."]}}